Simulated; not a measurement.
{"title": "Selective deposition: binding and first reactions of BCl₃ [boron trichloride] on amorphous Si₂N₂O with 1.7 NH₂, 3.4 OH and 3.4 NH per nm²", "notation": "A star marks what is bound to the surface.", "series": [{"series": "Selective deposition: BCl₃ [boron trichloride] on each surface", "what_changes": "the surface"}, {"series": "Selective deposition: each precursor on amorphous Si₂N₂O with 1.7 NH₂, 3.4 OH and 3.4 NH per nm²", "what_changes": "the precursor"}], "method": {"slab": "The slab was cut from a glass that learned NEP potentials quenched from the melt, and that r²SCAN+rVV10 relaxed to zero stress. Its lower part is held, and the cut bonds there are capped with H. The learned PET-MAD-S 1.6 annealed both the glass and the slab's top, and r²SCAN+rVV10 then chose among several forms. For this record DFT relaxed all but the 43 held atoms of the slab's 115 (Si₃₅N₃₈H₂₄O₁₈), in a periodic cell of 10.92 by 10.79 Å at 90° (1.18 nm²) that is 30 Å high.", "dft": "Plane-wave PAW DFT, with a cutoff of 540 eV (around which the plane waves fade out), the Γ point alone, Gaussian smearing of 0.01 eV and a dipole correction. Each gas is one molecule in a box, at the same cutoff. Structures were converged on r²SCAN+rVV10's own forces, to 0.03 eV/Å unless a doubt says otherwise, by our optimiser, in which a learned potential only chooses the next point. Each energy is then a single point with a search for lower electronic states, magnetic ones included. The values in HSE06-D3(BJ), optB88-vdW, rev-vdW-DF2 and ωB97M-V are such single points on r²SCAN+rVV10's structures, and not those methods' own minima or saddles.", "search_for_poses": "Poses of the whole molecule were proposed by the learned potential PET-MAD-S 1.6.0 and another learned potential, from 208 starts and by brief heating. DFT relaxed 7 of the lowest. The bound state is the lowest that stayed whole, of those and of the reactions' own starts, and a lower one may exist.", "search_for_reactions": "The sorts of reaction were chosen by rule, from the molecule's groups and the face's sites. Each was searched with the potential PET-MAD (PET-MAD-S 1.6, learned from r²SCAN without spin), with D3(BJ) added, from many docked starts at a few sites of each kind and from the lowest poses, by climbing from half-made bonds and by driving them. A second search with a learned potential proposed further paths. DFT followed the likeliest paths of the likeliest sorts, going by their tops and by how firmly their products are held. A product is its own path's, and a lower one may lie at another site. A saddle has a negative curvature in DFT, and was followed down on both sides. No barrier was searched for between the gas, the bound state and a path's own start, unless its outcome or doubts say so. A lower path, or another reaction altogether, may exist.", "warnings": "The optimiser's points go through the program's interface for dynamics, which can warn of a trajectory's energy whenever the search jumps to an unrelated structure. A real change of electronic state at a given structure shows against its single point, and is then listed as a doubt.", "states": "All of these are r²SCAN+rVV10's, unless a key names another method. An atom's number is its place in the cell, and a bonded neighbour is any atom within about 1.3 times the sum of the covalent radii, which at a saddle can be a mere contact. Energies count from the surface before the step, with any arriving gas far away. An imaginary wavenumber is from DFT's curvature along a direction that the optimiser's model gave, so its size is a lower limit. A slab's gap and edges are those of the whole thin slab at its k-points, surface states and underside included, so they aren't the material's own. Where a molecule has no bound empty level, its LUMO is a state of its box. The dipole is the whole cell's, and is positive where its positive end is on top. Lists of vibrations hold the other atoms still, and so can give a smaller imaginary one. Positions are those of the molecule and the atoms that hold it, with the vacuum along +z."}, "known_errors": ["This method's transition states missed our check against measurements: r²SCAN+rVV10 put 18 of 19, mostly of small molecules on silicon and metals, lower against the gas than experiments do, and was off by 0.38 eV on average (76% of their mean size, or 3.7 decades in a rate at 250 °C), and rev-vdW-DF2 by 0.30 eV (59%). A second check judged r²SCAN+rVV10's mean errors by pass marks that we fixed beforehand. Its measurements are mostly of small molecules, and its desorptions mostly of weakly bound ones, near 200 K. The 55 free-energy barriers to desorption from metals were 22% off, mostly too high, which passes, but is no better than guessing one value for all (rev-vdW-DF2 was 30% off, mostly too low, and misses). Without Au and Ag r²SCAN+rVV10's error is 32%, which would miss. The 31 on bare oxides and graphite were 18% off, which passes (rev-vdW-DF2 was 29% off, and misses). The 20 prefactors of desorption were 1.5 decades off, mostly too high, which only just passes, but is no better than guessing one value for all. The 16 free-energy barriers to a first reaction on metals were 26% off, mostly too low, which misses (rev-vdW-DF2 was 26% off, mostly too low, and misses). The 14 free-energy barriers to a layer's decomposition on metals were 51% off, mostly too high, which misses, and is no better than guessing one value for all (rev-vdW-DF2 was 50% off, and misses). The worst was four times too high, in a perfect layer that left its fragments no free site, and 3 more layers gave no value. The 10 chances that a precursor reacts at a collision were 4.2 decades off, too high in 8, which misses, and is no better than guessing one value for all (rev-vdW-DF2 was 4.0 decades off, too high in 8, and misses). About half of those references are our estimates from the dose that saturates a face, whereas the calculation is for its best site. The 12 chances that H₂ or CH₄ reacts at a collision with a metal were 1.6 decades off, too high in 12, which passes (rev-vdW-DF2 was 1.0 decades off, too high in 10, and passes). The 43 full layers' densities were 27% off, which misses. On metals the outcome was right for 42 of 43 molecules that react on heating, and 18 of 27 that leave whole, which misses. Another 5 of its slowest cases hadn't ended. No rate was checked for a precursor of Mo, Ru or Hf, on a native oxide, or for any precursor on a layer.", "In r²SCAN+rVV10, 39 bound states moved by 0.02 eV on average (1% of the binding), and by 0.2 eV at most. The tops of 34 fastest reactions moved by 0.11 eV (11% of the barrier): four were lower by 0.1 to 0.5 eV, and three were higher, the worst by 0.8 and 1.2 eV. Once a slower reaction's top fell by 0.5 eV, which made it the fastest. Both searches share their potentials and their rules for sites, so they can miss the same path.", "Outside the rates, energies are electronic ones, extrapolated to no smearing, with no zero-point, thermal or entropy terms and no spin–orbit coupling. They hold for this slab and coverage, and the slab's size wasn't varied for this case.", "The face is one ideal slab, without steps, defects or impurities other than any that its description names, and it carries one such molecule in each cell.", "These are calculated steps on ideal slabs, and no forecast of whether or where a film grows, even where the methods agree. A rule that we built on such steps called 22 of 50 published cases of selective deposition rightly (44%), where always saying “no selectivity” gets 25.", "The Si₂N₂O slab isn't in its lowest form. The values here count from the slab as it was prepared, unless they say otherwise."], "doubts": ["This is one patch of 1.2 nm² of one glass, whose sites differ from each other and from other patches'. Its top has tetrahedra that share an edge, which may be unusually reactive.", "Some of these results are doubtful; see the notes after them."], "binding": {"value": {"quantity": "adsorption energy, which is negative where it binds. With its sign turned it's the barrier to desorption, if none lies in the way of adsorption", "eV": {"r²SCAN+rVV10": -1.59, "HSE06-D3(BJ)": -1.69, "optB88-vdW": -1.58, "rev-vdW-DF2": -1.46, "ωB97M-V": -1.56}, "agreement": "The slab's 5 methods with dispersion agree on the sign, and span 0.23 eV, or 14% of r²SCAN+rVV10's value."}, "relaxed_poses_above_the_lowest_in_r²SCAN+rVV10_eV": "0.00, 0.15, 0.15, 0.15, 0.25, 0.29, 0.59. These are the relaxations' own energies, before any search for a lower magnetic state.", "held_by": "1 bond between its B and the face's O and 3 hydrogen bonds between its Cl and the face's H", "shortest_distances_Å": {"its B to the face's O": 1.38, "its Cl to the face's H": 2.11}, "its_most_stretched_bond": "B–Cl, by 11%", "states": {"the surface alone": {"bonded_neighbours_Å": {"H103": "O102 0.97", "O104": "H105 0.96, Si75 1.64"}, "bader_charges_e": {"H103": 0.62, "O104": -1.45}, "gap_eV": {"r²SCAN+rVV10": 4.45, "HSE06-D3(BJ)": 5.21}, "band_edges_from_the_vacuum_eV": {"r²SCAN+rVV10": {"highest_filled": -5.58, "lowest_empty": -1.13}, "HSE06-D3(BJ)": {"highest_filled": -6.24, "lowest_empty": -1.03}}, "dipole_e_Å": -0.1}, "the free molecule": {"bonded_neighbours_Å": {"B116": "Cl117 1.74, Cl118 1.74, Cl119 1.74", "Cl117": "B116 1.74", "Cl119": "B116 1.74"}, "bader_charges_e": {"B116": 2.12, "Cl117": -0.71, "Cl119": -0.71}, "homo_lumo_gap_eV": {"r²SCAN+rVV10": 5.6, "HSE06-D3(BJ)": 6.52}}, "the bound molecule": {"bonded_neighbours_Å": {"H103": "O102 0.97", "O104": "B116 1.38, Si75 1.61", "B116": "O104 1.38, Cl118 1.87, Cl117 1.92, Cl119 1.94", "Cl117": "B116 1.92", "Cl119": "B116 1.94"}, "bader_charges_e": {"H103": 0.62, "O104": -1.68, "B116": 2.17, "Cl117": -0.72, "Cl119": -0.72, "sum over the atoms from the gas": 0.01}, "gap_eV": {"r²SCAN+rVV10": 4.44, "HSE06-D3(BJ)": 5.26}, "dipole_e_Å": -0.64}}, "vibrations": {"method": "r²SCAN+rVV10, harmonic, with imaginary wavenumbers written as negative", "moving_atoms": "H4BCl3NO", "zero_point_energy_less_the_reactants_eV": 0.09, "wavenumbers_per_cm": [3446, 3435, 3057, 3041, 1636, 1573, 1429, 1209, 968, 908, 869, 729, 670, 584, 548, 491, 417, 366, 349, 315, 254, 231, 216, 163, 156, 117, 105, 87, 60, 36]}, "positions_Å": "Si75 6.45 8.14 14.70; O102 11.65 8.70 15.91; H103 10.89 8.38 16.42; O104 7.43 8.62 15.89; B116 7.63 8.43 17.24; Cl117 6.33 7.24 17.98; Cl118 7.65 10.05 18.18; Cl119 9.33 7.58 17.60"}, "reactions": [{"sort": "exchange of its Cl with the face's O–H", "equation": "O–H* + BCl₃ → O–BCl₂* + HCl", "reacting_bonds": {"where_the_path's_search_began": "at an OH bonded to one Si, with the proton brought to an NH₂ bonded to one Si", "bonds_to_form": ["B116–O104"], "bonds_to_break": ["O104–H105", "B116–Cl117"], "pairs_that_the_search_drew_together": ["H105–Cl117", "H105–N106"]}, "outcome": "One saddle was found on the path.", "doubts": ["Some of these results are doubtful; see the notes after them."], "values": [{"quantity": "barrier, from the bound molecule to the highest later saddle", "eV": {"r²SCAN+rVV10": 0.25, "HSE06-D3(BJ)": 0.33, "optB88-vdW": 0.23, "rev-vdW-DF2": 0.26, "ωB97M-V": 0.28}, "agreement": "The slab's 5 methods with dispersion span 0.10 eV, or 40% of r²SCAN+rVV10's value."}, {"quantity": "energy of the highest later saddle, from the reactants apart", "eV": {"r²SCAN+rVV10": -1.33, "HSE06-D3(BJ)": -1.36, "optB88-vdW": -1.35, "rev-vdW-DF2": -1.2, "ωB97M-V": -1.28}, "agreement": "The slab's 5 methods with dispersion agree on the sign, and span 0.16 eV, or 12% of r²SCAN+rVV10's value."}, {"quantity": "energy of an earlier saddle, which the molecule crosses as it binds, from the reactants apart", "eV": {"r²SCAN+rVV10": -0.89, "HSE06-D3(BJ)": -0.95, "optB88-vdW": -0.91, "rev-vdW-DF2": -0.82, "ωB97M-V": -0.86}, "agreement": "The slab's 5 methods with dispersion agree on the sign, and span 0.13 eV, or 15% of r²SCAN+rVV10's value."}, {"quantity": "reaction energy with all the products on the surface, from the reactants apart", "eV": {"r²SCAN+rVV10": -1.56, "HSE06-D3(BJ)": -1.6, "optB88-vdW": -1.59, "rev-vdW-DF2": -1.42, "ωB97M-V": -1.54}, "agreement": "The slab's 5 methods with dispersion agree on the sign, and span 0.18 eV, or 12% of r²SCAN+rVV10's value."}, {"quantity": "reaction energy with the by-product in the gas, from the reactants apart", "eV": {"r²SCAN+rVV10": -0.81, "HSE06-D3(BJ)": -0.88, "optB88-vdW": -0.86, "rev-vdW-DF2": -0.74, "ωB97M-V": -0.88}, "agreement": "The slab's 5 methods with dispersion agree on the sign, and span 0.14 eV, or 17% of r²SCAN+rVV10's value."}, {"quantity": "desorption energy of the by-product, which includes the surface's relaxation afterwards, with no barrier searched for", "eV": {"r²SCAN+rVV10": 0.75, "HSE06-D3(BJ)": 0.72, "optB88-vdW": 0.73, "rev-vdW-DF2": 0.67, "ωB97M-V": 0.66}, "agreement": "The slab's 5 methods with dispersion agree on the sign, and span 0.09 eV, or 12% of r²SCAN+rVV10's value."}], "states": [{"state": "the path's start", "is": "a minimum", "energy_eV": -1.59, "lengths_Å": {"B116–O104": 1.38, "O104–H105": 3.29, "B116–Cl117": 1.92, "H105–Cl117": 2.19, "H105–N106": 1.04}, "bonded_neighbours_Å": {"O104": "B116 1.38, Si75 1.61", "H105": "N106 1.04", "N106": "H108 1.02, H107 1.04, H105 1.04, Si76 1.83", "B116": "O104 1.38, Cl118 1.86, Cl117 1.92, Cl119 1.94", "Cl117": "B116 1.92"}, "bader_charges_e": {"O104": -1.68, "H105": 0.49, "N106": -1.45, "B116": 2.17, "Cl117": -0.72, "sum over the atoms from the gas": 0.01}, "gap_eV": {"r²SCAN+rVV10": 4.44, "HSE06-D3(BJ)": 5.26}, "dipole_e_Å": -0.64}, {"state": "the saddle", "is": "a saddle", "energy_eV": -1.33, "lengths_Å": {"B116–O104": 1.35, "O104–H105": 3.07, "B116–Cl117": 2.61, "H105–Cl117": 1.82, "H105–N106": 1.11}, "angles_deg": {"H105–O104–B116": 73, "Cl117–B116–O104": 97}, "imaginary_wavenumber_per_cm": 113, "bonded_neighbours_Å": {"O104": "B116 1.35, Si75 1.64", "H105": "N106 1.11", "N106": "H107 1.02, H108 1.02, H105 1.11, Si76 1.81", "B116": "O104 1.35, Cl119 1.78, Cl118 1.79", "Cl117": "none"}, "bader_charges_e": {"O104": -1.68, "H105": 0.51, "N106": -1.45, "B116": 2.21, "Cl117": -0.7}, "gap_eV": {"r²SCAN+rVV10": 4.49, "HSE06-D3(BJ)": 5.3}, "dipole_e_Å": -0.78}, {"state": "the path's end", "is": "a minimum", "energy_eV": -1.56, "lengths_Å": {"B116–O104": 1.33, "O104–H105": 3.17, "B116–Cl117": 3.65, "H105–Cl117": 1.88, "H105–N106": 1.09}, "bonded_neighbours_Å": {"O104": "B116 1.33, Si75 1.66", "H105": "N106 1.09", "N106": "H107 1.02, H108 1.02, H105 1.09, Si76 1.81", "B116": "O104 1.33, Cl118 1.76, Cl119 1.76", "Cl117": "none"}, "bader_charges_e": {"O104": -1.66, "H105": 0.51, "N106": -1.44, "B116": 2.24, "Cl117": -0.77}, "gap_eV": {"r²SCAN+rVV10": 4.49, "HSE06-D3(BJ)": 5.31}, "dipole_e_Å": -0.6}, {"state": "the surface after the step", "is": "a minimum", "lengths_Å": {"B116–O104": 1.32}, "bonded_neighbours_Å": {"O104": "B116 1.32, Si75 1.67", "N106": "H108 1.01, H107 1.01, Si76 1.69", "B116": "O104 1.32, Cl119 1.77, Cl118 1.77"}, "bader_charges_e": {"O104": -1.65, "N106": -1.61, "B116": 2.24}, "gap_eV": {"r²SCAN+rVV10": 4.42, "HSE06-D3(BJ)": 5.31}, "band_edges_from_the_vacuum_eV": {"r²SCAN+rVV10": {"highest_filled": -5.89, "lowest_empty": -1.47}, "HSE06-D3(BJ)": {"highest_filled": -6.55, "lowest_empty": -1.24}}, "dipole_e_Å": -0.29}, {"state": "the leaving gas", "is": "a molecule of HCl", "lengths_Å": {"H105–Cl117": 1.28}, "bonded_neighbours_Å": {"H105": "Cl117 1.28", "Cl117": "H105 1.28"}, "bader_charges_e": {"H105": 0.29, "Cl117": -0.29}, "homo_lumo_gap_eV": {"r²SCAN+rVV10": 7.77, "HSE06-D3(BJ)": 8.29}}], "vibrations_at_its_top": {"method": "r²SCAN+rVV10, harmonic, with imaginary wavenumbers written as negative", "moving_atoms": "H3BCl3NO", "zero_point_energy_less_the_reactants_eV": 0.04, "wavenumbers_per_cm": [3495, 3417, 2112, 1570, 1565, 1384, 1300, 881, 875, 861, 740, 555, 492, 399, 343, 327, 314, 243, 178, 158, 137, 111, 94, 72, 40, 31, -109]}, "positions_Å": {"the saddle": "Si75 6.41 8.09 14.70; Si76 7.68 5.04 14.88; O104 7.32 8.48 16.00; H105 7.38 5.63 17.12; N106 8.26 5.22 16.58; H107 8.51 4.33 17.01; H108 9.03 5.88 16.69; B116 7.09 8.58 17.33; Cl117 5.76 6.34 17.56; Cl118 5.81 9.67 17.96; Cl119 8.45 8.23 18.42", "the surface after the step": "Si75 6.40 8.08 14.66; Si76 7.71 5.04 14.98; O104 7.27 8.54 16.00; N106 8.13 5.14 16.61; H107 8.19 4.29 17.15; H108 8.82 5.82 16.91; B116 7.12 9.26 17.10; Cl118 5.54 9.79 17.72; Cl119 8.54 9.70 18.06"}, "notes_on_the_results": {"doubts": ["Its path starts from a form in which a proton has moved. The one way there that DFT traced has a saddle above the rest of its path, at about -0.89 eV in r²SCAN+rVV10. The bound molecule lies behind that too, so it counts in the rate from the gas, but not in the barrier from there. Another way might be lower.", "At its path's end the HCl has given its proton to another atom, so its desorption energy includes its forming again."]}}, {"sort": "exchange of its Cl with the face's N–H", "equation": "N–H* + BCl₃ → N–BCl₂* + HCl", "reacting_bonds": {"where_the_path's_search_began": "at an NH₂ bonded to one Si, with the proton brought to an NH₂ bonded to one Si", "bonds_to_form": ["B116–N106"], "bonds_to_break": ["N106–H107", "B116–Cl117"], "pairs_that_the_search_drew_together": ["H107–Cl117", "H107–N113"]}, "outcome": "Two saddles were found on the path.", "values": [{"quantity": "barrier, from the bound molecule to the highest saddle", "eV": {"r²SCAN+rVV10": 0.73, "HSE06-D3(BJ)": 0.77, "optB88-vdW": 0.78, "rev-vdW-DF2": 0.72, "ωB97M-V": 0.8}, "agreement": "The slab's 5 methods with dispersion span 0.08 eV, or 11% of r²SCAN+rVV10's value."}, {"quantity": "energy of the highest saddle, from the reactants apart", "eV": {"r²SCAN+rVV10": -0.85, "HSE06-D3(BJ)": -0.92, "optB88-vdW": -0.8, "rev-vdW-DF2": -0.74, "ωB97M-V": -0.76}, "agreement": "The slab's 5 methods with dispersion agree on the sign, and span 0.18 eV, or 21% of r²SCAN+rVV10's value."}, {"quantity": "reaction energy with all the products on the surface, from the reactants apart", "eV": {"r²SCAN+rVV10": -1.12, "HSE06-D3(BJ)": -1.17, "optB88-vdW": -1.15, "rev-vdW-DF2": -1.01, "ωB97M-V": -1.09}, "agreement": "The slab's 5 methods with dispersion agree on the sign, and span 0.16 eV, or 14% of r²SCAN+rVV10's value."}, {"quantity": "reaction energy with the by-product in the gas, from the reactants apart", "eV": {"r²SCAN+rVV10": -0.43, "HSE06-D3(BJ)": -0.5, "optB88-vdW": -0.48, "rev-vdW-DF2": -0.4, "ωB97M-V": -0.51}, "agreement": "The slab's 5 methods with dispersion agree on the sign, and span 0.11 eV, or 26% of r²SCAN+rVV10's value."}, {"quantity": "desorption energy of the by-product, which includes the surface's relaxation afterwards, with no barrier searched for", "eV": {"r²SCAN+rVV10": 0.7, "HSE06-D3(BJ)": 0.67, "optB88-vdW": 0.67, "rev-vdW-DF2": 0.61, "ωB97M-V": 0.58}, "agreement": "The slab's 5 methods with dispersion agree on the sign, and span 0.12 eV, or 17% of r²SCAN+rVV10's value."}], "notes": ["Where two minima follow each other on the path, the saddle between them wasn't located. They can differ in conformation or in bonding."], "states": [{"state": "saddle 1", "is": "a saddle", "energy_eV": -0.85, "lengths_Å": {"B116–N106": 1.55, "N106–H107": 1.38, "B116–Cl117": 1.88, "H107–Cl117": 2.95, "H107–N113": 1.27}, "angles_deg": {"H107–N106–B116": 99, "Cl117–B116–N106": 106}, "imaginary_wavenumber_per_cm": 944, "bonded_neighbours_Å": {"N106": "H108 1.02, B116 1.55, Si76 1.75", "H107": "N113 1.27", "N113": "H115 1.01, H114 1.02, H107 1.27, Si84 1.78", "B116": "N106 1.55, Cl119 1.85, Cl118 1.86, Cl117 1.88", "Cl117": "B116 1.88"}, "bader_charges_e": {"N106": -1.85, "H107": 0.51, "N113": -1.48, "B116": 2.12, "Cl117": -0.73}, "gap_eV": {"r²SCAN+rVV10": 4.48, "HSE06-D3(BJ)": 5.29}, "dipole_e_Å": -0.82}, {"state": "the path's end", "is": "a minimum", "energy_eV": -1.12, "lengths_Å": {"B116–N106": 1.39, "N106–H107": 3.54, "B116–Cl117": 3.69, "H107–Cl117": 1.88, "H107–N113": 1.1}, "bonded_neighbours_Å": {"N106": "H108 1.02, B116 1.39, Si76 1.72", "H107": "N113 1.10", "N113": "H114 1.02, H115 1.02, H107 1.10, Si84 1.82", "B116": "N106 1.39, Cl118 1.75, Cl119 1.78", "Cl117": "none"}, "bader_charges_e": {"N106": -1.99, "H107": 0.5, "N113": -1.42, "B116": 2.19, "Cl117": -0.76}, "gap_eV": {"r²SCAN+rVV10": 4.47, "HSE06-D3(BJ)": 5.24}, "dipole_e_Å": -0.51}, {"state": "the surface after the step", "is": "a minimum", "lengths_Å": {"B116–N106": 1.39}, "bonded_neighbours_Å": {"N106": "H108 1.02, B116 1.39, Si76 1.72", "N113": "H114 1.01, H115 1.01, Si84 1.69", "B116": "N106 1.39, Cl118 1.76, Cl119 1.77"}, "bader_charges_e": {"N106": -2.0, "N113": -1.6, "B116": 2.19}, "gap_eV": {"r²SCAN+rVV10": 4.47, "HSE06-D3(BJ)": 5.29}, "band_edges_from_the_vacuum_eV": {"r²SCAN+rVV10": {"highest_filled": -6.06, "lowest_empty": -1.59}, "HSE06-D3(BJ)": {"highest_filled": -6.73, "lowest_empty": -1.44}}, "dipole_e_Å": -0.41}], "notes_on_the_results": {"doubts": ["At its path's end the HCl has given its proton to another atom, so its desorption energy includes its forming again."]}}], "rates": {"about": "Rates are by transition-state theory, from each named method's energies on r²SCAN+rVV10's structures, with a value for each temperature. The spread is the range of the methods' logarithms. rev-vdW-DF2 and optB88-vdW are close kin, so their agreement shows little. Gases are ideal, with their translation, rigid rotation, symmetry number and spin. Calculated vibrations are r²SCAN+rVV10's harmonic ones, of the whole molecule and of the surface's light atoms that it engages. A small imaginary one counts as real, and any under 50 cm⁻¹ is raised to that. Estimated vibrations come from a rule of ours, which turns a gas's rigid motions into soft vibrations and is fitted to calculated ones, so their prefactors are only typical ones. On 919 calculated states, most of them outside that fit, it misses the free energy's thermal part by 12% on average (about 13-fold in a rate at 280 °C), and by far more with bulky ligands, so it's shifted to match a like calculated state where there is one. Every site is taken to cover 0.2 nm², to match the calculated one, to ignore its neighbours and to trap each molecule that strikes it while it's empty. Desorption follows from that by detailed balance. Where an earlier saddle lies between the gas and the bound molecule, desorption has to cross that too. “At once” marks a constant over kT/h, about 10¹³ s⁻¹, where this theory fails and no spread is given. A reaction's rate is how fast an unreacted site is converted for good, if that were its only reaction. A product can fall back until its by-product leaves, or until a further step uses it up, which is assumed to take a second. Only the time that a site spends unreacted is counted, so a rate can exceed that step's. The rate includes the wait for a molecule, so it can't exceed the collisions, and methods that all reach that limit may still differ on the barrier. Tunnelling, other conformers and a weakly bound molecule's free gliding are left out, so the spread isn't the whole error. These are single steps on an ideal face, and not rates of growth.", "celsius": [150, 250, 350, 450], "gas_pressure_Pa": 10, "log10_collisions_with_a_site_per_second": [4.4, 4.3, 4.3, 4.3], "the_whole_molecule": {"vibrations": "calculated", "entropy_of_adsorption_J_per_mol_K_at_250_C_and_1_bar": -187, "desorption": {"log10_prefactor_per_second_at_250_C": 17.9, "log10_rate_constant_per_second": {"r²SCAN+rVV10": [0.4, 3.7, 6.0, 7.5], "rev-vdW-DF2": [1.9, 4.9, 7.0, 8.3], "optB88-vdW": [0.5, 3.8, 6.0, 7.6], "HSE06-D3(BJ)": [-0.9, 2.7, 5.1, 6.9], "ωB97M-V": [0.6, 3.9, 6.2, 7.7], "spread": [2.8, 2.2, 1.9, 1.4]}}, "log10_share_of_sites_taken_if_it_did_not_react": {"r²SCAN+rVV10": [0.0, -0.1, -1.7, -3.4], "rev-vdW-DF2": [0.0, -0.7, -2.7, -4.2], "optB88-vdW": [0.0, -0.1, -1.8, -3.4], "HSE06-D3(BJ)": [0.0, 0.0, -0.9, -2.6], "ωB97M-V": [0.0, -0.1, -1.9, -3.5], "spread": [0.0, 0.7, 1.8, 1.6]}}, "reactions": [{"equation": "O–H* + BCl₃ → O–BCl₂* + HCl", "vibrations": "calculated", "over_its_transition_state_from_the_bound_molecule": {"log10_prefactor_per_second_at_250_C": 13.3, "log10_rate_constant_per_second": {"r²SCAN+rVV10": [10.5, 11.0, 11.4, 11.6], "rev-vdW-DF2": [10.4, 10.9, 11.3, 11.6], "optB88-vdW": [10.8, 11.3, 11.6, 11.8], "HSE06-D3(BJ)": [9.6, 10.3, 10.8, 11.1], "ωB97M-V": [10.2, 10.8, 11.2, 11.5], "spread": [1.2, 1.0, 0.8, 0.7]}}, "log10_reverse_rate_constant_per_second": {"r²SCAN+rVV10": [9.7, 10.2, 10.5, 10.7], "rev-vdW-DF2": [9.8, 10.3, 10.6, 10.8], "optB88-vdW": [9.6, 10.1, 10.4, 10.7], "HSE06-D3(BJ)": [9.5, 10.0, 10.4, 10.6], "ωB97M-V": [9.4, 9.9, 10.3, 10.5], "spread": [0.4, 0.4, 0.3, 0.3]}, "desorption_of_its_by_product": {"log10_prefactor_per_second_at_250_C": 16.0, "log10_rate_constant_per_second": {"r²SCAN+rVV10": [8.7, 10.1, 11.0, 11.7], "rev-vdW-DF2": [9.6, 10.9, 11.7, 12.3], "optB88-vdW": [9.0, 10.3, 11.2, 11.9], "HSE06-D3(BJ)": [9.1, 10.4, 11.3, 11.9], "ωB97M-V": [9.8, 11.0, 11.8, 12.4], "spread": [1.1, 0.9, 0.8, 0.7]}}, "log10_chance_that_a_colliding_molecule_reacts_before_it_leaves": {"r²SCAN+rVV10": [0.0, 0.0, 0.0, -0.1], "rev-vdW-DF2": [0.0, 0.0, 0.0, -0.2], "optB88-vdW": [0.0, 0.0, 0.0, -0.1], "HSE06-D3(BJ)": [0.0, 0.0, 0.0, 0.0], "ωB97M-V": [0.0, 0.0, 0.0, -0.1], "spread": [0.0, 0.0, 0.0, 0.2]}, "log10_rate_per_site_per_second_if_it_were_the_only_reaction": {"r²SCAN+rVV10": [4.4, 4.3, 4.3, 4.2], "rev-vdW-DF2": [4.4, 4.3, 4.3, 4.1], "optB88-vdW": [4.4, 4.3, 4.3, 4.2], "HSE06-D3(BJ)": [4.4, 4.3, 4.3, 4.2], "ωB97M-V": [4.4, 4.3, 4.3, 4.2], "spread": [0.0, 0.0, 0.0, 0.1]}}, {"equation": "N–H* + BCl₃ → N–BCl₂* + HCl", "vibrations": "calculated and estimated", "over_its_transition_state_from_the_bound_molecule": {"log10_prefactor_per_second_at_250_C": 13.3, "log10_rate_constant_per_second": {"r²SCAN+rVV10": [5.5, 6.9, 8.0, 8.7], "rev-vdW-DF2": [5.6, 7.1, 8.0, 8.8], "optB88-vdW": [4.9, 6.5, 7.6, 8.4], "HSE06-D3(BJ)": [5.0, 6.6, 7.7, 8.4], "ωB97M-V": [4.7, 6.3, 7.4, 8.2], "spread": [0.9, 0.8, 0.6, 0.6]}}, "log10_reverse_rate_constant_per_second": {"r²SCAN+rVV10": [9.9, 10.3, 10.6, 10.8], "rev-vdW-DF2": [9.9, 10.3, 10.6, 10.8], "optB88-vdW": [8.8, 9.5, 9.9, 10.2], "HSE06-D3(BJ)": [10.2, 10.5, 10.8, 11.0], "ωB97M-V": [9.2, 9.7, 10.1, 10.4], "spread": [1.4, 1.0, 0.9, 0.8]}, "desorption_of_its_by_product": {"log10_prefactor_per_second_at_250_C": 16.0, "log10_rate_constant_per_second": {"r²SCAN+rVV10": [9.4, 10.6, 11.5, 12.1], "rev-vdW-DF2": [10.4, 11.5, 12.2, 12.7], "optB88-vdW": [9.7, 10.9, 11.7, 12.3], "HSE06-D3(BJ)": [9.7, 10.9, 11.7, 12.3], "ωB97M-V": [10.8, 11.8, 12.4, 12.9], "spread": [1.4, 1.2, 0.9, 0.8]}}, "log10_chance_that_a_colliding_molecule_reacts_before_it_leaves": {"r²SCAN+rVV10": [0.0, 0.0, 0.0, 0.0], "rev-vdW-DF2": [0.0, 0.0, 0.0, -0.2], "optB88-vdW": [0.0, 0.0, 0.0, -0.1], "HSE06-D3(BJ)": [0.0, 0.0, 0.0, 0.0], "ωB97M-V": [0.0, 0.0, 0.0, -0.1], "spread": [0.0, 0.0, 0.0, 0.2]}, "log10_rate_per_site_per_second_if_it_were_the_only_reaction": {"r²SCAN+rVV10": [4.2, 4.3, 4.3, 4.2], "rev-vdW-DF2": [4.3, 4.3, 4.3, 4.1], "optB88-vdW": [4.2, 4.3, 4.3, 4.2], "HSE06-D3(BJ)": [4.1, 4.3, 4.3, 4.2], "ωB97M-V": [4.2, 4.3, 4.3, 4.1], "spread": [0.2, 0.0, 0.0, 0.1]}}]}, "notes_on_the_results": {"doubts": ["One of the face's protons moved to, or well towards, another atom under the bound molecule. The binding includes that, and no barrier to it was searched for."]}, "run_times": ["placing of the adsorbate's starts, by geometry alone: 2 s on 4 vCPUs (AMD EPYC).", "relaxations with a learned potential, and not DFT, 2 runs (119 atoms): 1 to 23 s each on one shared H100.", "anneals by molecular dynamics, and relaxations with a learned potential, and not DFT, 3 runs (117 to 119 atoms): 40 to 68 s each on one shared H100.", "search for poses with the learned potential PET-MAD-S 1.6.0 and D3 (119 atoms): 1,093 s on 16 vCPUs (Intel Xeon).", "r²SCAN+rVV10 relaxation, with the learned potential PET-MAD choosing the steps, 14 runs (115 to 119 atoms): 38 to 356 s each on 16 vCPUs (AMD EPYC, Intel Xeon).", "r²SCAN+rVV10 single point, with a search for lower electronic states, 19 runs (115 to 119 atoms): 38 to 139 s each on 16 vCPUs (AMD EPYC, Intel Xeon).", "r²SCAN+rVV10 relaxation of a molecule in the DFT code, with the learned potential PET-MAD choosing the steps, 3 runs (2 to 4 atoms): 11 to 30 s each on 8 vCPUs (AMD EPYC, Intel Xeon).", "r²SCAN+rVV10 single point of a molecule in the DFT code, with a search for lower electronic states, 3 runs (2 to 4 atoms): 20 to 37 s each on 8 vCPUs (AMD EPYC, Intel Xeon).", "search for the step's paths with the learned potential PET-MAD and D3(BJ), 2 runs (119 atoms): 3,431 to 4,990 s each on 16 vCPUs (AMD EPYC).", "first guesses at the step's saddles with the learned potential PET-MAD and D3(BJ), 2 runs (119 atoms): 363 to 524 s each on 16 vCPUs (Intel Xeon).", "searches for saddles and their ends with a learned potential, and not DFT, 6 runs (119 atoms): 27 to 258 s each on one shared H100.", "turning groups about their bonds, with no energies, 2 runs: 3 s each on 4 vCPUs (AMD EPYC).", "checks of the proposed structures with the learned potential PET-MAD and D3(BJ), 2 runs (119 atoms): 339 to 428 s each on 8 vCPUs (AMD EPYC).", "r²SCAN+rVV10 search for saddles and their ends in the DFT code, with the learned potential PET-MAD choosing the steps, 2 runs (119 atoms): 401 to 891 s each on 32 vCPUs (AMD EPYC, Intel Xeon).", "rev-vdW-DF2 single point of a molecule in the DFT code, with a search for lower electronic states, 3 runs (2 to 4 atoms): 10 to 36 s each on 8 vCPUs (AMD EPYC, Intel Xeon).", "optB88-vdW single point of a molecule in the DFT code, with a search for lower electronic states, 3 runs (2 to 4 atoms): 10 to 35 s each on 8 vCPUs (AMD EPYC, Intel Xeon).", "HSE06-D3(BJ) single point of a molecule in the DFT code, with a search for lower electronic states, 3 runs (2 to 4 atoms): 11 to 33 s each on 8 vCPUs (AMD EPYC, Intel Xeon).", "ωB97M-V single point of a molecule in the DFT code, with a search for lower electronic states, 3 runs (2 to 4 atoms): 25 to 86 s each on 8 vCPUs (AMD EPYC, Intel Xeon).", "rev-vdW-DF2 single point, with a search for lower electronic states, 3 runs (115 to 119 atoms): 25 to 95 s each on 16 vCPUs (AMD EPYC, Intel Xeon).", "optB88-vdW single point, with a search for lower electronic states, 3 runs (115 to 119 atoms): 29 to 130 s each on 16 vCPUs (AMD EPYC, Intel Xeon).", "HSE06-D3(BJ) single point, with a search for lower electronic states (115 atoms): 16 s on one H200.", "ωB97M-V single point, with a search for lower electronic states (115 atoms): 33 s on one H200.", "rev-vdW-DF2 single points on 4 structures in the DFT code, with a search for lower electronic states (119 atoms): 374 s on 16 vCPUs (Intel Xeon).", "optB88-vdW single points on 4 structures in the DFT code, with a search for lower electronic states (119 atoms): 209 s on 16 vCPUs (AMD EPYC).", "HSE06-D3(BJ) single points on 4 structures in the DFT code, with a search for lower electronic states (119 atoms): 648 s on 16 vCPUs (AMD EPYC).", "ωB97M-V single points on 4 structures in the DFT code, with a search for lower electronic states (119 atoms): 3,027 s on 16 vCPUs (AMD EPYC).", "rev-vdW-DF2 single points on 5 structures in the DFT code, with a search for lower electronic states (119 atoms): 189 s on 16 vCPUs (AMD EPYC).", "optB88-vdW single points on 5 structures in the DFT code, with a search for lower electronic states (119 atoms): 463 s on 16 vCPUs (Intel Xeon).", "HSE06-D3(BJ) single points on 5 structures in the DFT code, with a search for lower electronic states (119 atoms): 792 s on 16 vCPUs (AMD EPYC).", "ωB97M-V single points on 5 structures in the DFT code, with a search for lower electronic states (119 atoms): 2,487 s on 16 vCPUs (AMD EPYC).", "r²SCAN+rVV10 force constants by finite differences in the DFT code, 8 runs (115 to 119 atoms): 160 to 1,712 s each on 16 vCPUs (AMD EPYC, Intel Xeon).", "r²SCAN+rVV10 force constants by finite differences in the DFT code, 2 runs (2 to 4 atoms): 31 to 72 s each on 8 vCPUs (AMD EPYC).", "HSE06-D3(BJ) single point, with a search for lower electronic states, 2 runs (119 atoms): 149 to 182 s each on 16 vCPUs (AMD EPYC).", "ωB97M-V single point, with a search for lower electronic states, 2 runs (119 atoms): 1,681 to 1,780 s each on 16 vCPUs (Intel Xeon).", "r²SCAN+rVV10 search for saddles and their ends in the DFT code, with the learned potential PET-MAD choosing the steps, 2 runs (119 atoms): 3,031 to 5,369 s each on 16 vCPUs (Intel Xeon)."]}